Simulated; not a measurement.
{"formula": "AgCl", "space_group": "Fm-3m", "property": "relaxed structure and ground state", "method": {"name": "HSEsol", "program": "dft", "in_general": "The crystal is relaxed with density functional theory in a plane-wave PAW code, using HSEsol, a hybrid of PBEsol with a quarter of exact exchange at short range, with spin. DFT starts from a learned potential's guess (PET-MAD or PET-OMat) where that lies near the starting structure, and from the starting structure too where the guess goes far. A few collinear magnetic orders are tried wherever a moment survives, and the relaxation keeps the starting symmetry unless such an order lowers it. All this is at 0 K, for perfectly ordered crystals, without zero-point energy, spin–orbit coupling, a Hubbard U or long-range dispersion forces. Here r²SCAN relaxes each crystal first and searches its magnetic orders. HSEsol then relaxes it again on a coarser k-mesh, and its energy is corrected to the usual mesh by the change that r²SCAN shows between the two. In HSE06, where we tested it, that leaves an error of about 2 meV per atom in an insulator, and up to 20 in a metal. Where both functionals give a crystal no moments and a gap of over 0.15 eV, and r²SCAN shows that the coarser mesh displaces its structure, that is corrected in the same way.", "caveats": ["HSEsol keeps HSE06's screening length, which HSE06's authors chose partly by its agreement with 13 solids' measured band gaps, and this crystal may have been among them."]}, "values": {"volume_Å3_per_atom": 20.6, "density_g_per_cm3": 5.78, "formation_energy_eV_per_atom": -0.576, "band_gap_eV": 2.22, "least_direct_gap_eV": 4.5, "magnetic_order": "none"}, "structure": {"cell": {"a": 5.483}, "sites": [["Ag", "4a", 0, 0, 0], ["Cl", "4b", 0.5, 0.5, 0.5]], "relaxed_in": "HSEsol", "starting_structure": "a measured one from the Crystallography Open Database", "before_relaxation": {"space_group": "Fm-3m", "cell": {"a": 5.546}, "sites": [["Ag", "4a", 0, 0, 0], ["Cl", "4b", 0.5, 0.5, 0.5]]}}, "measured": ["Measured at an unlisted temperature: a = 5.546 Å (Hull and Keen, Physical Review B, 1999; COD 9011666). The relaxed volume is 3.4% smaller."], "notes_on_the_results": {"notes": ["Relaxed AgCl: space group Fm-3m, 2 atoms in the primitive cell, 20.60 Å³ per atom, 5.78 g/cm³", "Neighbours: Ag has 6 Cl at 2.74 Å [AgCl₆ octahedron]. Cl has 6 Ag at 2.74 Å. The shortest Ag–Ag distance is 3.88 Å.", "Formation energy: −0.576 eV per atom, from fcc Ag (space group Fm-3m) and Cl₂ molecules.", "Magnetism: no moments.", "r²SCAN had relaxed the crystal to 21.32 Å³ per atom.", "Band gap (HSEsol): 2.22 eV, indirect, from L to Γ. The least direct gap is 4.50 eV, at a point near k = (0.11, 0.11, 0). On this structure r²SCAN's gap is 1.48 eV, and its least direct gap is 3.69 eV. Here k is in the reciprocal axes of the conventional cell."]}, "run_times": {"this_calculation": ["r²SCAN single point, 4 runs (2 atoms): from 2 s (6×6×6 k-mesh, spin-polarised) to 3 s (1,024 k-points) on 4 vCPUs (Intel Xeon), summing to 9 s.", "r²SCAN relaxation (2 atoms, 6×6×6 k-mesh, 4 steps): 1 s on 4 vCPUs (AMD EPYC 9R45).", "HSEsol relaxation (2 atoms, 5×5×5 k-mesh, 4 steps): 44 s on 16 vCPUs (Intel Xeon).", "r²SCAN single point with band energies, 6 runs (2 atoms, 6×6×6 k-mesh): from 1 s (bands at 68 k-points) to 5 s (bands at 15 k-points) on 4 vCPUs (Intel Xeon), summing to 17 s.", "HSEsol single point with band energies (2 atoms, 7×7×7 k-mesh, bands at 2 k-points): 9 s on 16 vCPUs (Intel Xeon).", "Together these used 16 vCPU-minutes."]}}